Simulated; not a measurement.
{"formula": "Y2Ir3Sn5", "space_group": "Cmc2_1", "property": "orbital make-up of the electronic states", "method": {"name": "r²SCAN, with Löwdin's projections of the states", "program": "our DFT code", "known_error": "In our tests on 61 crystals, our DFT code and VASP agreed within 0.05 eV on a centre and 1 point on a share nine times in ten, but another choice of orbitals often changes a share by 10 to 60% of itself, and typically moves a centre by 0.1 eV, or by 0.3 for an early metal's d and 0.7 for a metal's p."}, "notes": ["Our DFT code projects the states on free atoms' orbitals, made orthogonal by Löwdin's method, and our own script averages over energy, so counts and shares are approximate.", "A shell's centre is the mean energy of the middle 80% of its filled states, over all its element's atoms, and its marks are the means around their 10% and 90% points. Its count includes its share of the bonds, so a formally empty shell has one too.", "Energies are from the Fermi level, and states are counted down to −12 eV, or −17 for Y 4d, Sn 5s and Sn 5p. A shell may have gaps between its marks, so its centre is a mean and needn't be a level. Weight in a distant band can pull a mark far out, and the centre too.", "Densities of states are of both spins, and are converged to about 5%, except beside narrow peaks and in dips. Those at the Fermi level are averaged over about 0.1 eV, so beside a steep edge they take in its tail.", "The rest of the states lies in shells that aren't named, such as most elements' outer s, or in no orbital, as between the atoms. Most metals' empty p shells aren't projected on, so their neighbours' counts and shares take in part of that weight.", "The d shell of Y is wide enough to take in part of the neighbours' states, so its weight in the filled states and at the Fermi level can be too high.", "These states are calculated without spin–orbit coupling, which would split Ir 5d and Sn 5p."], "values": {"filled_shells": {"Y 4d": {"electrons_per_atom": 2.2, "centre_eV": -2.6, "lower_mark_eV": -7.3, "upper_mark_eV": -0.4}, "Ir 5d": {"electrons_per_atom": 8.2, "centre_eV": -2.65, "lower_mark_eV": -4.6, "upper_mark_eV": -1.1}, "Sn 5s": {"electrons_per_atom": 1.4, "centre_eV": -7.82, "lower_mark_eV": -10.1, "upper_mark_eV": -3.0}, "Sn 5p": {"electrons_per_atom": 2.6, "centre_eV": -3.43, "lower_mark_eV": -7.1, "upper_mark_eV": -0.7}}, "states_at_the_fermi_level_per_eV_per_atom": 0.4, "mean_states_per_eV_per_atom_in_ranges_from_the_fermi_level": {"−1.5 to 0 eV": 0.61, "−0.3 to 0 eV": 0.5, "0 to 0.3 eV": 0.3, "0 to 1.5 eV": 0.23}, "shares_at_the_fermi_level_percent": {"Sn 5p": 35, "Ir 5d": 28, "Y 4d": 24, "Sn 5s": 5, "the rest": 8}, "states_at_the_fermi_level_per_eV_per_atom_of_its_element": {"Y 4d": 0.47, "Ir 5d": 0.38, "Sn 5s": 0.042, "Sn 5p": 0.28}}, "structure": {"cell": {"a": 4.404, "b": 26.406, "c": 7.263}, "sites": [["Y", "4a", 0, 0.0238, 0], ["Y", "4a", 0, 0.3284, 0.0248], ["Ir", "4a", 0, 0.1061, 0.7443], ["Ir", "4a", 0, 0.2768, 0.5306], ["Ir", "4a", 0, 0.4498, 0.7793], ["Sn", "4a", 0, 0.0974, 0.3735], ["Sn", "4a", 0, 0.2052, 0.8156], ["Sn", "4a", 0, 0.2096, 0.2443], ["Sn", "4a", 0, 0.3801, 0.4926], ["Sn", "4a", 0, 0.4527, 0.161]], "relaxed_in": "r²SCAN", "starting_structure": "a calculated one from the Alexandria database"}, "ground_state": {"method": "r²SCAN", "program": "our DFT code", "energy_above_hull_meV_per_atom": 0, "magnetic_order": "none"}, "notes_on_the_results": {"notes": ["Within 1.5 eV of the Fermi level the density of states, per eV and atom and averaged over about 0.1 eV, is highest (0.71) at −1.40 eV. Within 1.5 eV of the Fermi level it is lowest (0.15) at +1.20 eV."]}, "run_times": {"this_property": ["Our DFT code, r²SCAN single point with density of states (20 atoms, 320 k-points, 2,025-point k-mesh for the density of states): 13 min on 16 vCPUs (Intel Xeon)."]}}